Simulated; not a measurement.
{"formula": "AgAuHF6", "space_group": "P1", "property": "a calculation that gave no result", "of": {"calculation": "a search for hops corrected by DFT", "settings": {"ion": "Ag", "by": "interstitial", "directions": 3}}, "method": {"name": "a search for hops corrected by DFT, for the crystal as relaxed in r²SCAN", "program": "UPET 0.3.1, and the DFT code"}, "notes": ["The remaining notes are on the crystal's structure and ground state.", "r²SCAN can choose the wrong magnetic order, or give one to a crystal that really has none."], "caution": "The crystal's structure or ground state is in some doubt; see the notes after the results.", "structure": {"cell": {"a": 4.77, "b": 4.752, "c": 5.865, "alpha": 107.53, "beta": 97.26, "gamma": 92.25}, "sites": [["Ag", "1a", 0, 0, 0], ["Au", "1a", 0.5273, 0.685, 0.3409], ["H", "1a", 0.4696, 0.1791, 0.8259], ["F", "1a", 0.2951, 0.6951, 0.0422], ["F", "1a", 0.2633, 0.3778, 0.3556], ["F", "1a", 0.275, 0.0807, 0.743], ["F", "1a", 0.7228, 0.2953, 0.9441], ["F", "1a", 0.7975, 0.9891, 0.316], ["F", "1a", 0.7531, 0.6682, 0.6301]], "relaxed_in": "r²SCAN", "starting_structure": "a calculated one from the Alexandria database"}, "ground_state": {"method": "r²SCAN", "program": "dft", "energy_above_hull_meV_per_atom": 35, "magnetic_order": "antiferromagnetic"}, "notes_on_the_results": {"notes": ["No barrier is given for interstitial Ag in all three directions, since DFT didn't settle the saddle in 10 steps from the learned potential's structure. The search ran in the learned potential PET-OMat, in a supercell of 72 atoms that repeats every 9.5 Å, with the crystal's lattice held. The interstitial is made by adding Ag²⁺, against a uniform background charge. As the potential relaxes it in this supercell, without DFT, the interstitial is at (0.01, 0.38, 0.67), with 6 F at 2.19 to 2.52 Å and 2 H at 2.76 to 2.92 Å. Energies are counted from the interstitial's lowest form, and the potential's values, in the same supercell, are in brackets. Those values, all of the potential's other figures below and the lengths of the hops come from structures that the potential relaxed and DFT didn't. The hops calculated in r²SCAN are one in which 2 atoms move together, by 3.81 and 3.00 Å, with its saddle at 0.88 eV (0.64); one of 4.77 Å along a, at 1.02 eV (0.59); one in which 2 atoms move together, by 3.01 and 3.00 Å, at 1.11 eV (0.62). DFT's steps broke off before they had settled the saddle at 1.11 eV, the saddle at 1.02 eV and the saddle at 0.88 eV, so each of those energies is only the last step's, and is no result. The potential's own energies, on structures that it relaxed and DFT didn't, give 0.64 eV in this supercell. DFT has no energy for the saddle that limits the path, so none of its figures counts as a value. For such a defect a potential can be much farther from DFT than for a simple ion in a salt. In the supercell the potential has 0.64 eV for the saddle that limits its own easiest path, and on the same structures, with no atom moved, a second potential, MACE-MPA-0, has 0.73 eV.", "The remaining notes are on the crystal's structure and ground state.", "Without a U, the gap in r²SCAN of a compound with moments on an open d shell can be several times too narrow."]}, "run_times": {"this_calculation": ["The learned potential PET-OMat, relaxations and nudged elastic bands for an interstitial's hops, then single points of the smaller cell in MACE-MPA-0 (73 atoms, at least 10 paths, minima and saddles relaxed again with 289 atoms): 59 min on 16 vCPUs (AMD EPYC).", "The learned potential PET-OMat, finite-difference Hessian to precondition DFT's steps, 4 runs (73 atoms): 44 to 49 s each on 4 vCPUs (Intel Xeon), summing to 3.2 min.", "r²SCAN single point, 41 runs (73 atoms, 6 k-points, spin-polarised, charged cell): 14 to 78 s each on 16 vCPUs, summing to 28 min.", "Together these used 23 vCPU-hours."]}}